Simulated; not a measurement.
{"formula": "Ca2MgZn3Al4", "space_group": "P-4m2", "property": "relaxed structure and formation energy", "method": {"name": "r²SCAN", "program": "dft", "known_error": "On alloys and other crystals with few anions or none in our tests, it missed measured formation enthalpies by 0.05 eV per atom and volumes by 1.5% on average. Its competing phases and elements may have used any of our builds. Put on one zero, their energies agreed within 0.13 meV per atom in nine of ten, but about one magnetic run in fifty ended in another state."}, "notes": ["A learned potential took the relaxation's first steps, and DFT finished it. No distortion of lower symmetry was looked for, except any that an order of spins or orbitals brings, so the crystal may be unstable against one.", "The hull is built from a list of measured and predicted phases of these elements, in the same method. Most of those were relaxed by a learned potential and then loosely by DFT, which in a few left the potential's cell as it was.", "The states at the Fermi level are averaged over about 0.1 eV.", "A label such as Zn1 counts that element's sites, in the structure's order.", "Our list of phases has no other structure of this formula, so none was compared."], "values": {"formation_energy_eV_per_atom": -0.249, "energy_above_hull_meV_per_atom": 58, "cohesive_energy_eV_per_atom": 2.72, "band_gap_eV": 0.0, "states_at_fermi_level_per_eV_per_atom": 0.37, "unenhanced_sommerfeld_coefficient_mJ_per_K2_per_mol_of_atoms": 0.87, "density_g_per_cm3": 3.37, "volume_Å3_per_atom": 20.15, "magnetic_order": "none", "dimensions_of_bonding": 3, "is_polar": false, "nearest_neighbours_Å": {"Zn–Al": 2.51, "Mg–Al": 2.73, "Ca–Zn": 3.16}, "neighbours": {"Ca": "6 Zn (4 at 3.16 and 2 at 3.73 Å), 8 Al (4 at 3.22 and 4 at 3.45 Å) and 2 Mg at 3.73 Å", "Mg": "4 Al at 2.73 Å, 4 Zn at 2.93 Å and 4 Ca at 3.73 Å", "Zn1": "4 Al at 2.73 Å, 4 Mg at 2.93 Å and 4 Ca at 3.73 Å", "Zn2": "5 Al (1 at 2.51 and 4 at 2.61 Å) and 4 Ca at 3.16 Å", "Al1 and Al2": "4 Zn at 2.61 Å, 4 Al at 2.93 Å and 4 Ca at 3.45 Å [distorted cuboctahedron]", "Al3": "3 Zn (1 at 2.51 and 2 at 2.73 Å), 2 Mg at 2.73 Å and 4 Ca at 3.22 Å"}, "lowest_mixture_of_other_formulas": [{"formula": "CaZn2Al2", "space_group": "I4/mmm", "share_of_atoms": 0.75, "formation_energy_eV_per_atom": -0.338, "structure_is_from": "the Materials Project"}, {"formula": "CaAl2", "space_group": "Fd-3m", "share_of_atoms": 0.15, "formation_energy_eV_per_atom": -0.363, "structure_is_from": "the Materials Project"}, {"formula": "Mg", "share_of_atoms": 0.1}], "energy_above_that_mixture_meV_per_atom": 58}, "structure": {"cell": {"a": 4.144, "c": 11.733}, "sites": [["Ca", "2g", 0, 0.5, 0.2648], ["Mg", "1a", 0, 0, 0], ["Zn", "1b", 0.5, 0.5, 0], ["Zn", "2g", 0, 0.5, 0.6352], ["Al", "1c", 0.5, 0.5, 0.5], ["Al", "1d", 0, 0, 0.5], ["Al", "2g", 0, 0.5, 0.8492]], "relaxed_in": "r²SCAN", "before_relaxation": {"source": "a calculated one from the Alexandria database", "space_group": "P-4m2", "cell": {"a": 4.13, "c": 12.019}, "sites": [["Ca", "2g", 0, 0.5, 0.2656], ["Mg", "1a", 0, 0, 0], ["Zn", "1b", 0.5, 0.5, 0], ["Zn", "2g", 0, 0.5, 0.6362], ["Al", "1c", 0.5, 0.5, 0.5], ["Al", "1d", 0, 0, 0.5], ["Al", "2g", 0, 0.5, 0.848]]}}, "notes_on_the_results": {"notes": ["The formation energy is relative to fcc Ca, hcp Mg, hcp Zn and fcc Al.", "No lower state came from starting with parallel spins."]}, "run_times": {"relaxation_and_ground_state": ["The learned potential PET-MAD, first guess at the structure, which DFT may not use (10 atoms): 8 s on 4 vCPUs (AMD EPYC).", "r²SCAN single point, 5 runs (10 atoms): from 10 s (144 k-points, spin-polarised, light settings) to 19 s (432 k-points) on 4 vCPUs (AMD EPYC), summing to 68 s.", "r²SCAN relaxation, 2 runs (10 atoms): 12 s (196 k-points, 7 steps) and 14 s (432 k-points, 4 steps) on 16 vCPUs (AMD EPYC).", "r²SCAN single point with band energies (10 atoms, 256 k-points, bands at 121 k-points): 10 s on 16 vCPUs (AMD EPYC).", "Together these used 15 vCPU-minutes."]}}